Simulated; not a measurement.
{"formula": "Y3NbRu4", "space_group": "P4/mmm", "property": "relaxed structure and formation energy", "method": {"name": "r²SCAN", "program": "dft", "known_error": "On alloys and other crystals with few anions or none in our tests, it missed measured formation enthalpies by 0.05 eV per atom and volumes by 1.5% on average. Its competing phases and elements may have used any of our builds. Put on one zero, their energies agreed within 0.13 meV per atom in nine of ten, but about one magnetic run in fifty ended in another state."}, "notes": ["A learned potential took the relaxation's first steps, and DFT finished it. No distortion of lower symmetry was looked for, except any that an order of spins or orbitals brings, so the crystal may be unstable against one.", "The hull is built from a list of measured and predicted phases of these elements, in the same method. Most of those were relaxed by a learned potential and then loosely by DFT, which in a few left the potential's cell as it was.", "In our tests the cohesive energies of 22 transition metals missed by 0.4 eV per atom on average, and a compound carries its elements' errors in proportion.", "The states at the Fermi level are averaged over about 0.1 eV.", "A label such as Y1 counts that element's sites, in the structure's order.", "The formation energy is relative to hcp Y (ferromagnetic in r²SCAN, unlike the real metal; the moments lower that metal by about 40 meV per Y atom), bcc Nb and hcp Ru.", "Our list of phases has no other structure of this formula, so none was compared."], "structure": {"cell": {"a": 3.301, "c": 13.593}, "sites": [["Y", "1a", 0, 0, 0], ["Y", "2g", 0, 0, 0.2519], ["Nb", "1b", 0, 0, 0.5], ["Ru", "2h", 0.5, 0.5, 0.1287], ["Ru", "2h", 0.5, 0.5, 0.393]], "relaxed_in": "r²SCAN", "before_relaxation": {"source": "a calculated one from the Alexandria database", "space_group": "P4/mmm", "cell": {"a": 3.32, "c": 13.665}, "sites": [["Y", "1a", 0, 0, 0], ["Y", "2g", 0, 0, 0.2515], ["Nb", "1b", 0, 0, 0.5], ["Ru", "2h", 0.5, 0.5, 0.1287], ["Ru", "2h", 0.5, 0.5, 0.3926]]}}, "values": {"formation_energy_eV_per_atom": -0.337, "energy_above_hull_meV_per_atom": 31, "cohesive_energy_eV_per_atom": 5.83, "band_gap_eV": 0.0, "states_at_fermi_level_per_eV_per_atom": 0.36, "unenhanced_sommerfeld_coefficient_mJ_per_K2_per_mol_of_atoms": 0.85, "density_g_per_cm3": 8.56, "volume_Å3_per_atom": 18.51, "magnetic_order": "none", "dimensions_of_bonding": 3, "is_polar": false, "nearest_neighbours_Å": {"Nb–Ru": 2.75, "Y–Ru": 2.87}, "neighbours": {"Y1": "8 Ru at 2.92 Å and 6 Y (4 at 3.30 and 2 at 3.42 Å)", "Y2": "8 Ru (4 at 2.87 and 4 at 3.02 Å), 5 Y (4 at 3.30 and 1 at 3.42 Å) and 1 Nb at 3.37 Å", "Nb": "8 Ru at 2.75 Å, 4 Nb at 3.30 Å and 2 Y at 3.37 Å", "Ru1": "8 Y (4 at 2.87 and 4 at 2.92 Å) and 4 Ru at 3.30 Å", "Ru2": "4 Nb at 2.75 Å, 5 Ru (1 at 2.91 and 4 at 3.30 Å) and 4 Y at 3.02 Å"}, "lowest_mixture_of_other_formulas": [{"formula": "Y2NbRu3", "space_group": "Pmmm", "share_of_atoms": 0.75, "formation_energy_eV_per_atom": -0.382, "structure_is_from": "our own calculations"}, {"formula": "Y3Ru2", "space_group": "I4/mmm", "share_of_atoms": 0.156, "formation_energy_eV_per_atom": -0.331, "structure_is_by_analogy": true}, {"formula": "YRu2", "space_group": "P6_3/mmc", "share_of_atoms": 0.094, "formation_energy_eV_per_atom": -0.314, "structure_is_from": "the Materials Project"}], "energy_above_that_mixture_meV_per_atom": 31}, "notes_on_the_results": {"notes": ["No lower state came from starting with parallel spins."]}, "run_times": {"relaxation_and_ground_state": ["The learned potential PET-MAD, first guess at the structure, which DFT may not use (8 atoms): 15 s on 4 vCPUs (AMD EPYC).", "r²SCAN single point, 5 runs (8 atoms): from 8 s (256 k-points, light settings) to 16 s (256 k-points, spin-polarised, light settings) on 4 vCPUs (AMD EPYC), summing to 63 s.", "r²SCAN relaxation (8 atoms, 256 k-points, 5 steps): 19 s on 4 vCPUs (AMD EPYC).", "r²SCAN single point with band energies (8 atoms, 288 k-points, bands at 162 k-points): 24 s on 4 vCPUs (AMD EPYC).", "Together these used 8.1 vCPU-minutes."]}}